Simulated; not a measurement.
{"step": "Al(CH3CH(CH2)CH3)2(iPr-amd)* → Al(CH3CH(CH2)CH3)(iPr-amd)* + CH3CH(CH2)CH3*", "abbreviations": {"CH3CH(CH2)CH3": "isobutyl, C4H9", "iPr-amd": "N,N'-diisopropylacetamidinate, C8H17N2"}, "face": "η₂-CuAl(001)", "about": "Part of a network of reactions for the thermal atomic layer deposition of CuAl on itself. The slab was cut from the crystal at rev-vdW-DF2's lattice (a = 12.064, b = 4.085, c = 6.914 Å), and is 11.3 Å thick, with its lowest 70% of atoms held and Al and Cu outermost. That cell is monoclinic, with β = 124.9°. In rev-vdW-DF2 it had the lowest surface energy of 43 endings of 6 low-index faces that aren't polar, each in its smallest cell, at chemical potentials midway between those of the film's equilibria with its two neighbouring solids. In rev-vdW-DF2's tests of this slab with Cl, CO and an adatom, a finer k-mesh than the energies' moved an energy of adsorption by up to 0.02 eV (1.6%), a wider cell (where the site was the same) by 0.01 eV (1.1%), and more held layers by 0.05 eV (3.6%), where the percentages are of those energies' mean size. The film is taken to be this form of the crystal, though it may grow in another, or be amorphous.", "method": "Plane-wave PAW DFT in our DFT code. rev-vdW-DF2 made the structures and vibrations, from starts that learned potentials proposed, and r²SCAN+rVV10, optB88-vdW and RPBE are single points on those structures. optB88-vdW is close kin to rev-vdW-DF2, so their agreement shows little, and RPBE has no dispersion, so it binds large fragments too weakly. A star marks what is adsorbed. Each fragment is alone in its cell on a clean face, where a film that grows is crowded and rough. Energies are electronic, with no zero-point energy unless they say so. The slab is Al72Cu66, with its lowest 96 atoms held, in a cell of 1.48 nm² by 30 Å, with a dipole correction. Its k-mesh is 2×2 shifted for structures and 3×3 shifted for energies, which are extrapolated from a Gaussian smearing of 0.2 eV. Each energy had a search for lower electronic states. rev-vdW-DF2's also tested for a magnet, and the other methods have spin only where it found one. Wavenumbers are with the slab held still, so by the reduced mass the stretch of a bond to one of its atoms is too low, by up to about half where that atom is much the lighter. Reactants and products are each at their lowest found, and apart, from runs that aren't among those timed here. Free molecules and solids were relaxed in rev-vdW-DF2 too, in cells and meshes of their own, and each method has one cutoff for them and the slab. Atoms count as bonded within 1.22 times the sum of their covalent radii plus 0.1 Å, and hollows of different stacking aren't told apart.", "search": "The learned potential PET-MAD began 18 scans and 40 guesses with the bonds half made, and refined the lowest, which it also tried at 24 other places. Another learned potential climbed from 32 copies of the lowest tops. DFT tried 3 of the lowest paths, and a lower one may exist. Moves between sites and conformers are taken to be faster than the step. One calculator jumped between all these structures, which is the likely cause of any warning on its trajectory's energy.", "known_errors": ["Against 15 barriers of small molecules on Ru, Rh, Ir and NiAl, derived from measurements (three are those of functionals that match molecular beams, one of them RPBE), the mean absolute error was 0.41 eV (46% of the mean size) in rev-vdW-DF2, 0.50 (55%) in r²SCAN+rVV10, 0.35 (39%) in optB88-vdW and 0.16 (18%) in RPBE. On average rev-vdW-DF2 put the 7 from the gas 0.56 eV (77%) too low, the 5 splittings on the surface 0.29 eV (31%) too low and the 3 recombinations 0.28 eV (22%) too high. In rev-vdW-DF2, 29 differences between them of over 0.2 eV (0.87 on average) were 58% off, and 86% had the right sign. So rev-vdW-DF2 missed our pass mark (0.2 eV and 25%, with differences under 50% off and 85% right in sign). RPBE met it. Trends between faces are barely tested. No measured case had a halogen, a precursor or a large ligand, or was on Mo or a silicide.", "In all 26 whole reactions that were checked against tabulated enthalpies (of metal halides, carbonyls and RuO₄), all four methods put the way from the gaseous precursor to the film too far uphill, by a mean 1.6 to 1.9 eV a molecule (47% to 57% of the mean size). Their spread doesn't show this error, and how it's shared among the steps is unknown.", "A random 162 steps were searched again on PET-MAD alone, about three times as hard and from another seed. In rev-vdW-DF2 its top was over 0.1 eV lower (about 14% of a typical barrier) in 24, and that much higher in 11. Only 10 of the lower ones were converged saddles that lead to the products, and those were at most 0.5 eV lower.", "As a test of the program alone, VASP made r²SCAN+rVV10 single points on the same structures for 1099 steps of smaller fragments without spin. Its barriers differed from our DFT code's by a mean 0.004 eV (0.6% of their mean size), and by at most 0.03."], "outcome": "The top is a saddle that was converged on DFT's forces, with a negative curvature along its mode. DFT relaxations from its two sides gave the structures before and after it. Those could stop at 0.05 eV/Å, so either may be a shelf and no true minimum.", "top_above_the_reactants_eV": {"rev-vdW-DF2": 0.24, "r²SCAN+rVV10": 0.15, "optB88-vdW": 0.31, "RPBE": 0.13, "range": "0.18 eV, 87% of their mean size (0.16 eV without RPBE)"}, "top_above_the_free_molecule_eV": {"rev-vdW-DF2": -1.12, "r²SCAN+rVV10": -1.29, "optB88-vdW": -1.35, "RPBE": 1.48, "range": "2.83 eV, 216% of their mean size (0.23 eV without RPBE)", "signs": "differ, but only by RPBE's"}, "reaction_energy_eV": {"rev-vdW-DF2": -1.23, "r²SCAN+rVV10": -1.27, "optB88-vdW": -1.19, "RPBE": -1.26, "range": "0.08 eV, 6% of their mean size (0.08 eV without RPBE)", "signs": "agree"}, "rates": {"about": "By transition-state theory, at kT/h over the highest in free energy of the top and the two sides, with no tunnelling, diffusion or count of equivalent paths. Where two fragments meet, a constant is per site, and is to be multiplied by both coverages. The adsorbate's atoms vibrate harmonically on a rigid slab, with imaginary modes and those under 50 cm⁻¹ raised to that, which understates the entropy of what is loosely bound.", "°C": [200, 300, 400], "forward": {"rev-vdW-DF2_zero_point_change_to_the_top_eV": 0.0, "rev-vdW-DF2_prefactor_over_the_top_at_300_°C_per_s": "3.3e+13", "log10_rate_constant_per_s": {"rev-vdW-DF2": [10.8, 11.4, 11.7], "r²SCAN+rVV10": [11.8, 12.2, 12.4], "optB88-vdW": [10.1, 10.7, 11.2], "RPBE": [12.0, 12.3, 12.5], "range": [1.9, 1.6, 1.3], "range_without_RPBE": [1.7, 1.5, 1.2]}}, "backward": {"rev-vdW-DF2_zero_point_change_to_the_top_eV": 0.04, "rev-vdW-DF2_prefactor_over_the_top_at_300_°C_per_s": "2.1e+13", "log10_rate_constant_per_s": {"rev-vdW-DF2": [-2.9, 0.0, 2.0], "r²SCAN+rVV10": [-2.2, 0.5, 2.5], "optB88-vdW": [-3.2, -0.3, 1.8], "RPBE": [-2.0, 0.7, 2.6], "range": [1.2, 1.0, 0.8], "range_without_RPBE": [1.0, 0.8, 0.7]}}, "from_the_gas": {"about": "Of an ideal gas that is trapped at every collision, and then either leaves or takes this step, on 15 sites a nm².", "collisions_per_site_and_s_at_10_Pa": [4800.0, 4400.0, 4000.0], "log10_chance_per_collision": {"rev-vdW-DF2": [0.0, 0.0, -0.4], "r²SCAN+rVV10": [0.0, 0.0, 0.0], "optB88-vdW": [0.0, 0.0, 0.0], "RPBE": [-24.6, -21.7, -19.7], "range": [24.6, 21.7, 19.7], "range_without_RPBE": [0.0, 0.0, 0.4]}}}, "in_rev-vdW-DF2": {"apart": {"Al(CH3CH(CH2)CH3)2(iPr-amd)*": "C to 1 Al; N to 1 Al (×2)", "Al(CH3CH(CH2)CH3)(iPr-amd)*": "Al to 2 Al and 1 Cu; C to 1 Al; N to 1 Al (×2)", "CH3CH(CH2)CH3*": "C to 1 Al"}, "along_the_path": {"before": {"eV_against_the_top_on_the_structures_mesh": -0.11, "parting_Al1–C15_Å": 2.06, "bonded": "Al to 1 Cu; N to 1 Al"}, "top": {"eV_against_the_top_on_the_structures_mesh": 0.0, "parting_Al1–C15_Å": 2.25, "bonded": "Al to 2 Al and 1 Cu; C to 1 Al; N to 1 Al"}, "after": {"eV_against_the_top_on_the_structures_mesh": -0.74, "parting_Al1–C15_Å": 3.79, "bonded": "Al to 1 Al and 1 Cu; C to 1 Al; N to 1 Al"}}, "at_the_top": {"bonds_to_the_slab_Å": {"Al1–Cu(s)": [2.4], "Al1–Al(s)": [2.82, 3.07], "C15–Al(s)": [2.24], "N33–Al(s)": [1.98]}, "own_bonds_Å": {"Al1–C2": 2.02, "C2–C5": 1.54, "C5–C7": 1.53, "C5–C11": 1.53, "Al1–C15": 2.25, "C15–C18": 1.55, "C18–C20": 1.53, "C18–C24": 1.53, "C28–C32": 1.52, "C32–N33": 1.34, "N33–C34": 1.5, "C34–C36": 1.54, "C34–C40": 1.53, "Al1–N44": 2.0, "C32–N44": 1.35, "N44–C45": 1.49, "C45–C47": 1.53, "C45–C51": 1.53}, "bader_charge_e": -0.53, "bader_charges_e": {"Al1": 2.11, "C2": -0.64, "C5": 0.08, "C7": 0.02, "C11": 0.02, "C15": -0.83, "C18": 0.08, "C20": 0.02, "C24": 0.02, "C28": 0.01, "C32": 0.99, "N33": -1.34, "C34": 0.31, "C36": 0.01, "C40": 0.02, "N44": -1.3, "C45": 0.34, "C47": 0.01, "C51": 0.01}, "work_function_eV": {"clean": 4.1, "with_it": 3.14}, "d_band_centre_of_the_bonded_atoms_when_clean_eV": -3.42, "largest_move_of_a_slab_atom_Å": 0.43, "wavenumbers_cm-1": "81i 41 44 59 60 66 74 80 83 90 107 109 117 132 140 145 148 156 165 173 185 193 202 208 227 227 234 238 248 255 266 267 285 302 327 334 349 359 380 393 397 416 420 424 435 474 498 509 534 572 588 629 684 779 803 812 823 860 886 893 897 901 911 926 928 930 931 936 940 991 993 1005 1010 1014 1055 1059 1097 1111 1115 1129 1132 1136 1149 1150 1153 1161 1166 1185 1278 1287 1293 1300 1304 1311 1324 1327 1337 1339 1340 1349 1355 1359 1364 1366 1368 1372 1381 1389 1409 1418 1419 1422 1422 1425 1429 1429 1434 1438 1438 1442 1443 1444 1446 1448 1456 1467 1485 2727 2805 2855 2882 2883 2895 2907 2917 2920 2921 2924 2931 2936 2941 2951 2952 2958 2961 2971 2976 2983 2983 2987 2989 2995 3002 3004 3009 3010 3014 3017 3029 3036 3059 3092", "structure_Å": "Al1 0.00 0.00 2.21; C2 -1.67 0.14 3.33; H3 -1.40 0.35 4.38; H4 -1.95 -0.93 3.32; C5 -2.94 0.95 2.97; H6 -3.09 0.90 1.86; C7 -2.84 2.43 3.34; H8 -2.01 2.92 2.82; H9 -2.70 2.55 4.42; H10 -3.77 2.96 3.06; C11 -4.20 0.34 3.59; H12 -4.11 0.32 4.69; H13 -4.36 -0.70 3.25; H14 -5.10 0.92 3.32; C15 1.31 1.82 2.45; H16 1.67 1.09 3.22; H17 2.30 2.03 1.99; C18 0.81 3.09 3.19; H19 -0.11 3.44 2.69; C20 0.48 2.83 4.66; H21 0.01 3.71 5.11; H22 1.40 2.61 5.23; H23 -0.21 1.98 4.79; C24 1.83 4.23 3.10; H25 1.46 5.13 3.62; H26 2.79 3.93 3.54; H27 2.00 4.52 2.05; C28 0.20 -3.50 4.56; H29 -0.78 -3.84 4.90; H30 0.82 -4.39 4.38; H31 0.64 -2.92 5.37; C32 0.06 -2.68 3.29; N33 -0.81 -3.08 2.34; C34 -1.86 -4.11 2.61; H35 -2.32 -4.25 1.62; C36 -1.38 -5.51 3.03; H37 -1.30 -5.65 4.11; H38 -0.41 -5.75 2.56; H39 -2.11 -6.25 2.66; C40 -3.01 -3.58 3.48; H41 -3.46 -2.70 3.01; H42 -2.69 -3.30 4.49; H43 -3.79 -4.35 3.55; N44 0.82 -1.58 3.13; C45 2.10 -1.55 3.90; H46 2.31 -2.58 4.22; C47 3.27 -1.17 2.99; H48 3.16 -0.18 2.52; H49 4.21 -1.16 3.57; H50 3.39 -1.91 2.18; C51 2.04 -0.68 5.16; H52 2.93 -0.85 5.77; H53 1.15 -0.90 5.76; H54 2.01 0.40 4.92; Al(s) 0.90 1.81 0.26; Cu(s) 0.15 -0.53 -0.13; Al(s) -1.76 0.96 -0.11; Al(s) -0.52 -2.86 0.39"}}, "notes": ["Whatever has over nine atoms other than H is in a wider cell than the rest. Each energy is taken against its own cell's clean slab.", "In RPBE the reactant lies above the free molecule at this structure, so that method's rates here mean little.", "No barrier was sought between the gas and its adsorbed state."], "run_times": ["a search for a fragment's poses with the learned potential PET-MAD (192 atoms): 2,211 s on 16 vCPUs (AMD EPYC).", "a search for a step's saddles with the learned potential PET-MAD (192 atoms): 3,343 s on 16 vCPUs (AMD EPYC).", "rev-vdW-DF2 search for a saddle and its ends in our DFT code, with the learned potential PET-MAD choosing the steps (192 atoms): 5,940 s on 16 vCPUs (Intel Xeon).", "rev-vdW-DF2 relaxation of a slab in our DFT code (138 atoms): 83 s on 16 vCPUs (AMD EPYC).", "rev-vdW-DF2 single point on a slab in our DFT code, with a search for lower electronic states, 2 runs (138 atoms): 58 to 892 s each on 16 vCPUs (AMD EPYC, Intel Xeon).", "r²SCAN+rVV10 single point on a slab in our DFT code, with a search for lower electronic states, 2 runs (138 to 192 atoms): 311 to 362 s each on 16 vCPUs (AMD EPYC).", "optB88-vdW single point on a slab in our DFT code, with a search for lower electronic states, 2 runs (138 to 192 atoms): 127 to 238 s each on 16 vCPUs (AMD EPYC, Intel Xeon).", "RPBE single point on a slab in our DFT code, with a search for lower electronic states, 2 runs (138 to 192 atoms): 166 to 501 s each on 16 vCPUs (Intel Xeon).", "searches for saddles and their ends with a learned potential, and not DFT (192 atoms): 41 s on one shared H100.", "a run of our DFT code that needed more memory (192 atoms): 1,551 s on 16 vCPUs (Intel Xeon).", "rev-vdW-DF2 single point on a slab in our DFT code, with a search for lower electronic states (192 atoms): 468 s on 32 vCPUs (Intel Xeon).", "rev-vdW-DF2 force constants of an adsorbate by finite differences in our DFT code, 9 runs (192 atoms): 1,138 to 4,409 s each on 16 vCPUs (AMD EPYC, Intel Xeon)."]}